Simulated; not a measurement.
{"formula": "Na3Sr2UTe6", "space_group": "C2/m", "property": "altermagnetism and spin splitting", "method": {"name": "r²SCAN+rVV10", "program": "dft", "known_error": "Its classing of a given order agreed with a second analysis for all 137 antiferromagnets in our tests, so it is as sure as the calculated order and structure."}, "notes": ["The values leave out spin–orbit coupling.", "The remaining notes are on the crystal's structure and ground state.", "A partly filled 5f shell has several states in r²SCAN, and a calculation can end in one that is up to 0.1 eV per atom above the lowest, with another gap and another ranking of the magnetic orders.", "The moments on uranium are the spins alone, without the orbital moment, which opposes the spin and is usually as large or larger. The real moments on uranium, and their order, may be quite different, or they may vanish.", "With moments on an open 5f shell, the gap in r²SCAN+rVV10 was typically one to two thirds of HSE06's in our tests, both without spin–orbit coupling, which may narrow them.", "r²SCAN+rVV10 can choose the wrong magnetic order, or give one to a crystal that really has none."], "values": {"is_altermagnet": false, "largest_spin_moment_within_a_sphere_μB": 1.71}, "structure": {"cell": {"a": 7.961, "b": 13.781, "c": 7.81, "beta": 110.04}, "sites": [["Na", "2a", 0, 0, 0], ["Na", "4g", 0, 0.3285, 0], ["Sr", "4h", 0, 0.1665, 0.5], ["U", "2d", 0, 0.5, 0.5], ["Te", "4i", 0.2754, 0, 0.7402], ["Te", "8j", 0.2351, 0.3461, 0.7441]], "relaxed_in": "r²SCAN+rVV10", "starting_structure": "a calculated one from the Alexandria database"}, "ground_state": {"method": "r²SCAN+rVV10", "program": "dft", "energy_above_hull_meV_per_atom": 16, "magnetic_order": "antiferromagnetic"}, "notes_on_the_results": {"notes": ["In the calculated order, spins are opposed in all of the U–U pairs at 7.81 Å and in 2/3 at 7.96 Å. The real crystal's pattern can be another.", "It isn't an altermagnet, since a translation takes one spin's atoms to the other's, which makes the two spins' bands the same at every k-point. None of the orders that were searched is one."]}}